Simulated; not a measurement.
{"material": "amorphous Sb₃₆Ga₂₂Te₄₂", "family": "selector and phase-change alloys", "design": {"base": "Te", "second": "Ga", "second_percent": 22, "third": "Sb", "third_percent": 36, "fourth": null, "fourth_percent": 0}, "nominal_atomic_percent": {"Ga": 22.0, "Sb": 36.0, "Te": 42.0}, "method": "One cell of this glass, which learned potentials quenched from the melt and DFT then relaxed. One cell's values scatter about the glass's. The melts were cooled under a load, which was chosen to bring six trial glasses near their measured densities. So fast a quench leaves more disorder than a real glass has, and the composition may really crystallise or unmix. VASP then calculated the cells in r²SCAN+rVV10 at one k-point, without spin. A cell counts as relaxed if no force is over 0.15 eV/Å. A learned potential proposes how the ions follow a strain or a field, and directions in which it slides are pinned. That can leave one cell's modulus a fifth too high. The moduli are Voigt's averages, an upper bound. Neighbours are counted within 0.4 Å of the sum of their covalent radii but not across four-membered rings, and their means are over the atoms. The mean bond length averages each kind of bond's median. The formation energy is from the elements' crystals and molecules, whose runs had their own cutoff and k-meshes, with no correction. The electrons' responses are plain r²SCAN's. The spectrum is of independent electrons on a finer mesh, with the empty bands raised by HSE06's shift. Tauc's line is fitted where α is 100,000 to 400,000 per cm. The index is at 1550 nm, from that spectrum alone. The index leaves out the defects' absorption, below the Tauc gap or under 0.25 eV in r²SCAN. A nearly gapless cell's index can be a fifth from the others'.", "check_against_measurements": {"summary": "Against measurements on chalcogenide films and glasses, this method's mean error, and its root-mean-square error in a change, were: density 3% low and 4% (32 cases, and 1 with no value); Young's modulus 14% low and 20% (32 cases); index 7% high and 11% (18 cases); dielectric constant κ 4% high and 24% (8 cases, and 2 with no value); Tauc gap 22% low and 29% (27 cases). Over amorphous materials of all sorts, they were 1% high and 2% for 50 bond lengths, and 1% high and 13% for 53 coordination numbers. Between like materials the Tauc gap did no better than predicting no change. There were too few cases to judge dielectric constant κ. No formation energy or thermal conductivity was compared.", "properties": {"density": {"bar": "met", "least_change_taken_as_resolved": "10%"}, "Young's modulus": {"bar": "missed, with an error in a change of 20%, against a bar of 13% and 44% for predicting no change", "least_change_taken_as_resolved": "22%"}, "refractive index": {"bar": "missed, with an error in a change of 11%, against a bar of 3.5% and 22% for predicting no change", "least_change_taken_as_resolved": "13%"}, "mean bond length": {"bar": "missed, with an error in a change of 2.7% among films, against a bar of 2% and 22% for predicting no change", "least_change_taken_as_resolved": "4%"}, "mean coordination number": {"bar": "missed, with an error in a change of 13% (15% among films), against a bar of 10% and 69% for predicting no change", "least_change_taken_as_resolved": "17%"}}, "failed": {"Tauc gap, between like materials": "an error in a change of 29%, against a bar of 9% and 24% for predicting no change"}}, "atoms_in_the_cell": {"Ga": 22, "Sb": 36, "Te": 42}, "density_g_per_cm3": 5.545, "youngs_modulus_gpa": 23.845, "mean_coordination": 3.12, "mean_bond_length_angstrom": 2.764, "formation_energy_ev_per_atom": -0.104, "static_dielectric_constant": 24.51, "refractive_index": 4.252, "tauc_gap_ev": 0.803, "bulk_modulus_gpa": 17.999, "shear_modulus_gpa": 9.32, "electronic_dielectric_constant": 14.267, "hse06_gap_between_levels_at_gamma_ev": 0.664, "failures": [], "structure_from_the_learned_potential": {"cubic_cell_side_angstrom": 14.824, "positions_angstrom": {"Ga": [[0.016, 11.205, 12.415], [13.907, 5.825, 10.028], [6.27, 5.243, 6.97], [11.552, 4.788, 1.192], [11.954, 9.855, 9.009], [11.638, 0.137, 1.994], [11.534, 12.575, 13.858], [11.741, 3.862, 6.497], [2.825, 13.095, 11.978], [2.523, 13.751, 3.052], [3.13, 9.16, 10.47], [7.697, 3.419, 11.272], [5.996, 11.91, 9.949], [0.524, 5.33, 0.697], [4.928, 6.205, 13.113], [12.669, 10.152, 5.838], [5.029, 0.599, 10.948], [8.137, 13.815, 0.783], [4.163, 4.93, 9.535], [9.973, 1.947, 4.086], [8.565, 14.057, 12.066], [3.963, 10.581, 3.734]], "Sb": [[7.181, 11.397, 5.776], [8.455, 7.373, 2.206], [2.613, 4.572, 14.097], [12.502, 6.56, 2.971], [8.002, 14.115, 6.219], [4.712, 2.055, 4.508], [3.668, 3.435, 1.674], [14.716, 13.471, 0.528], [10.259, 9.899, 4.759], [4.333, 11.581, 6.182], [9.231, 5.528, 0.165], [5.495, 5.587, 2.253], [0.242, 2.013, 4.298], [5.645, 12.958, 0.839], [9.744, 6.57, 11.239], [2.416, 1.47, 6.144], [9.428, 10.143, 12.281], [14.564, 3.321, 10.865], [9.528, 7.634, 6.461], [11.137, 7.846, 13.377], [7.04, 9.018, 0.327], [0.525, 6.859, 7.89], [10.94, 8.814, 2.182], [1.833, 2.145, 12.716], [7.981, 3.285, 6.846], [12.072, 2.172, 10.036], [8.247, 3.879, 4.059], [0.66, 7.691, 4.05], [13.769, 7.134, 12.425], [4.476, 7.609, 0.487], [10.478, 5.49, 4.814], [13.655, 14.538, 5.562], [14.507, 1.786, 8.422], [7.137, 3.626, 0.897], [4.182, 8.825, 6.989], [5.969, 1.235, 6.975]], "Te": [[2.915, 6.587, 11.22], [11.481, 4.75, 8.999], [1.384, 0.879, 1.695], [4.211, 0.055, 13.428], [0.139, 7.866, 1.223], [13.173, 13.115, 3.041], [6.787, 12.123, 12.463], [0.284, 13.746, 11.838], [1.663, 13.586, 5.581], [13.335, 10.783, 14.503], [0.071, 10.383, 4.555], [2.364, 11.485, 1.828], [3.621, 4.989, 6.975], [7.54, 0.951, 10.2], [1.496, 4.589, 3.096], [11.017, 1.33, 6.441], [1.663, 9.589, 8.309], [12.443, 0.186, 14.327], [5.819, 3.628, 13.128], [9.477, 9.236, 9.562], [3.498, 7.999, 4.064], [3.286, 2.476, 10.22], [5.602, 9.345, 9.64], [2.652, 10.517, 12.728], [14.392, 3.941, 6.558], [13.975, 9.471, 10.684], [12.167, 2.639, 2.736], [9.319, 14.376, 3.135], [10.008, 3.821, 12.332], [5.097, 14.249, 3.451], [12.472, 12.006, 7.709], [8.86, 0.882, 14.031], [7.405, 7.639, 12.56], [12.746, 7.808, 7.278], [6.825, 7.479, 5.687], [6.457, 10.867, 2.736], [13.348, 4.338, 14.137], [10.788, 12.732, 11.342], [6.739, 5.43, 9.728], [3.888, 13.426, 9.532], [9.629, 11.644, 0.512], [8.134, 12.367, 8.475]]}}, "structure_relaxed_by_dft": {"cubic_cell_side_angstrom": 15.003, "positions_angstrom": {"Ga": [[0.089, 11.437, 12.381], [14.19, 5.982, 10.157], [6.285, 5.351, 7.235], [11.588, 4.759, 1.273], [12.124, 10.081, 9.067], [11.729, 0.02, 1.888], [11.691, 12.751, 13.754], [11.879, 3.805, 6.685], [2.898, 13.312, 11.96], [2.766, 14.068, 2.931], [3.277, 9.329, 10.538], [7.714, 3.494, 11.486], [6.24, 12.19, 9.904], [0.423, 5.412, 0.9], [4.584, 6.026, 13.552], [12.796, 10.168, 5.927], [5.127, 0.629, 11.114], [8.259, 13.734, 0.828], [4.199, 5.151, 9.877], [10.037, 1.675, 4.323], [8.765, 14.282, 12.203], [3.886, 10.711, 3.779]], "Sb": [[7.216, 11.706, 5.74], [8.598, 7.404, 2.349], [2.47, 4.572, 14.372], [12.514, 6.36, 3.236], [7.643, 14.54, 6.153], [4.511, 2.324, 4.795], [3.68, 3.383, 1.699], [14.944, 13.648, 0.435], [10.354, 9.817, 4.89], [4.379, 11.743, 6.229], [9.28, 5.605, 0.232], [5.547, 5.487, 2.362], [0.087, 2.114, 4.227], [5.781, 12.808, 0.966], [9.873, 6.594, 11.362], [2.218, 1.476, 6.143], [9.655, 10.222, 12.35], [14.848, 3.462, 11.037], [9.601, 7.584, 6.621], [11.346, 7.895, 13.415], [7.215, 9.063, 0.459], [0.521, 6.902, 7.881], [11.152, 8.706, 2.352], [1.903, 2.153, 12.853], [7.919, 3.299, 7.053], [12.286, 2.348, 10.354], [8.254, 3.609, 4.243], [0.581, 7.748, 4.119], [14.014, 7.402, 12.508], [4.704, 7.611, 0.646], [10.471, 5.341, 4.988], [13.963, 14.504, 5.177], [14.691, 1.911, 8.646], [7.329, 3.648, 1.015], [4.24, 8.967, 7.051], [5.71, 1.442, 7.19]], "Te": [[2.918, 6.819, 11.496], [11.745, 4.883, 9.18], [1.248, 0.938, 1.749], [4.284, 14.976, 13.529], [0.148, 7.974, 1.295], [13.348, 13.087, 2.794], [7.032, 12.285, 12.387], [0.348, 13.947, 11.693], [1.731, 13.713, 5.427], [13.579, 11.019, 14.455], [0.045, 10.417, 4.674], [2.414, 11.724, 1.83], [3.635, 5.226, 7.364], [7.628, 1.055, 10.392], [1.641, 4.665, 3.172], [11.208, 1.277, 6.672], [1.731, 9.645, 8.394], [12.633, 0.144, 14.427], [5.936, 3.651, 13.442], [9.655, 9.457, 9.552], [3.409, 8.116, 4.156], [3.408, 2.589, 10.426], [5.737, 9.596, 9.626], [2.705, 10.753, 12.758], [14.533, 4.026, 6.711], [14.195, 9.644, 10.692], [12.066, 2.489, 2.755], [9.572, 14.262, 3.214], [10.039, 3.889, 12.487], [5.269, 14.814, 2.99], [12.695, 12.157, 7.66], [8.952, 0.749, 14.334], [7.724, 8.056, 12.673], [12.889, 7.891, 7.44], [6.924, 7.525, 5.83], [6.428, 10.733, 2.834], [13.492, 4.422, 14.481], [11.01, 13.203, 11.265], [6.795, 5.545, 9.986], [4.076, 13.695, 9.56], [9.913, 11.703, 0.365], [8.303, 12.778, 8.316]]}}, "run_times": ["melt and quench on a learned NEP in LAMMPS, and an anneal on PET-MAD-S 1.6, 6 runs (100 atoms): 1,023 to 1,091 s each on 4 vCPUs (AMD EPYC).", "r²SCAN+rVV10 relaxation in VASP, 6 runs (100 atoms): 489 to 2,038 s each on 16 vCPUs (AMD EPYC, Intel Xeon).", "r²SCAN response to a field in VASP, 4 runs (100 atoms): 3,253 to 4,536 s each on 16 vCPUs (AMD EPYC, Intel Xeon).", "r²SCAN+rVV10 force constants in VASP, 4 runs (100 atoms): 647 to 1,102 s each on 16 vCPUs (AMD EPYC).", "r²SCAN+rVV10 elastic constants in VASP, 6 runs (100 atoms): 855 to 1,816 s each on 16 vCPUs (AMD EPYC, Intel Xeon).", "HSE06 levels in VASP, 4 runs (100 atoms): 160 to 214 s each on 16 vCPUs (AMD EPYC, Intel Xeon).", "r²SCAN optical spectrum in VASP, 4 runs (100 atoms): 443 to 788 s each on 16 vCPUs (AMD EPYC, Intel Xeon)."]}